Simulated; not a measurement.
{"formula": "YRuRhSi2", "space_group": "I-4m2", "property": "electric field gradients and quadrupole couplings", "method": {"name": "r²SCAN", "program": "dft", "known_error": "In our tests on 74 crystals, 83 quadrupole couplings of various elements lay typically 10% from the measured ones, and within 25% four times in five, though small ones can be far off."}, "notes": ["The gradients are for atoms at rest. Vzz is the tensor's principal value of largest size. A coupling is the size of eQVzz/h, for the isotope's tabulated quadrupole moment Q (Stone, IAEA, INDC(NDS)-0833, 2021)."], "caution": "Some of these results are doubtful; see the notes after them.", "values": {"sites": {"Y": {"Vzz_1e21_V_per_m2": -6.26, "asymmetry": 0.0}, "Ru": {"Vzz_1e21_V_per_m2": 0.94, "asymmetry": 0.0, "Vzz_axis": "along c", "isotope": "101Ru", "quadrupole_coupling_size_MHz": 10.5, "highest_NQR_line_MHz": 3.14}, "Rh": {"Vzz_1e21_V_per_m2": 2.89, "asymmetry": 0.0}, "Si": {"Vzz_1e21_V_per_m2": -1.44, "asymmetry": 0.96}}}, "structure": {"cell": {"a": 4.103, "c": 9.734}, "sites": [["Y", "2a", 0, 0, 0], ["Ru", "2c", 0, 0.5, 0.25], ["Rh", "2d", 0, 0.5, 0.75], ["Si", "4e", 0, 0, 0.3721]], "relaxed_in": "r²SCAN", "starting_structure": "a calculated one from the Open Quantum Materials Database"}, "ground_state": {"method": "r²SCAN", "program": "dft", "energy_above_hull_meV_per_atom": 0, "magnetic_order": "none"}, "notes_on_the_results": {"notes": ["By Löwdin's projections, Ru's d orbitals hold 7.56 electrons, and dxy + dx²−y² − (dxz + dyz)/2 − dz² is −0.16, with z along the axis of Vzz. These counts move charge from anions to cations, so they compare only between sites with like neighbours, and to about 0.03 electron. A positive imbalance makes Vzz more positive, but uneven p orbitals, which aren't counted, often outweigh it.", "At Y, Rh and Si, a coarser mesh of k-points may change the gradient by up to a quarter, or by 0.04 × 10²¹ V/m² where it is small.", "Where the asymmetry is near 1, Vzz's sign and axis say little."]}, "run_times": {"this_property": ["r²SCAN single point with electric field gradients, 2 runs (5 atoms): 16 s (2,304 k-points) and 29 s (4,800 k-points) on 4 vCPUs (AMD EPYC).", "r²SCAN single point (5 atoms, 1,125 k-points): 13 s on 4 vCPUs (AMD EPYC).", "Together these used 3.9 vCPU-minutes."]}}